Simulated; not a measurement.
{"formula": "Rb3PaNp2Se6", "space_group": "C2/m", "property": "band gap", "method": {"name": "HSE06, without phonons or spin–orbit coupling", "program": "dft", "known_error": "In our tests HSE06 left no gap in two magnets that are measured to have one of about 1 eV or more."}, "notes": ["The calculation keeps the crystal's symmetry, so it could miss a gap that needs orbitals or charges to order, or atoms to pair.", "The remaining notes are on the crystal's structure and ground state.", "Few compounds of Pa have been made, so a missing competing phase is likelier than usual.", "A partly filled 5f shell has several states in r²SCAN, and a calculation can end in one that is up to 0.1 eV per atom above the lowest, with another gap and another ranking of the magnetic orders.", "The ground state's moments on protactinium and neptunium are the spins alone, without the orbital moments that spin–orbit coupling brings. The real moments on protactinium and neptunium, and their order, may be quite different, or they may vanish.", "r²SCAN puts the filled 5f levels of protactinium and neptunium too high and the empty ones too low, which can close a gap, and then makes its magnetic order unreliable.", "r²SCAN+rVV10 can give a metal moments that are too large, or that the real one lacks, and can choose the wrong order."], "caution": "The crystal's structure or ground state is in some doubt; see the notes after the results.", "structure": {"cell": {"a": 7.435, "b": 12.851, "c": 8.307, "beta": 107.2}, "sites": [["Rb", "2a", 0, 0, 0], ["Rb", "4g", 0, 0.3321, 0], ["Pa", "2d", 0, 0.5, 0.5], ["Np", "4h", 0, 0.168, 0.5], ["Se", "4i", 0.2398, 0, 0.703], ["Se", "8j", 0.2331, 0.3361, 0.7034]], "relaxed_in": "r²SCAN+rVV10", "starting_structure": "a calculated one from the Alexandria database"}, "values": {"band_gap_eV": 0.0}, "ground_state": {"method": "r²SCAN+rVV10", "program": "dft", "energy_above_hull_meV_per_atom": 13, "band_gap_eV": 0.0, "band_gap_with_spin_orbit_eV": 0.0, "magnetic_order": "ferromagnetic", "kind_of_order_is_decided_in_this_method": false}, "notes_on_the_results": {"notes": ["It isn't counted as a half-metal in HSE06: the minority spin has a gap of 3.36 eV, but the Fermi level lies at or beyond its upper edge.", "The remaining notes are on the crystal's structure and ground state.", "The magnetic order is undecided, since the states that were compared may fill their orbitals differently."]}, "run_times": {"this_property": ["HSE06 single point with band energies (12 atoms, 45 k-points, bands at 11 k-points, spin-polarised): 67 min on 16 vCPUs (Intel Xeon).", "HSE06 single point with band energies (12 atoms, 45 k-points, bands at 11 k-points, spin-polarised): 30 min on 32 vCPUs (Intel Xeon).", "PBEsol+U single point, 3 runs (12 atoms, 8 k-points, spin-polarised): 50 s to 3.4 min each on 4 vCPUs (Intel Xeon), summing to 5.5 min.", "PBEsol+U search for the lowest filling of the orbitals (12 atoms, 8 k-points, spin-polarised, light settings): 2.5 min on 4 vCPUs (Intel Xeon).", "Together these used 35 vCPU-hours."]}}